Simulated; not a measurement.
{"series": "The ions of RuCl2Brₙ, in the gas", "what_changes": "the number of Br ligands, n", "about": "These values are gathered from the members' own records, and the series may have further members that aren't given here. A pair of members is compared in the methods that have both. The methods disagree on it if two put it in opposite orders, each by more than any stated margin, and it's otherwise too close to tell if one is within that margin. Signs are counted likewise. A percentage is null where the mean size is within the margin. Agreement between methods doesn't show that they're right.", "quantities": [{"quantity": "the vertical ionisation energy, in eV", "methods_and_checks": ["Single points in PySCF, in a triple-zeta basis with diffuse functions (quadruple zeta for CCSD(T)), on ωB97X-D3(BJ) structures, with a shared spin–orbit shift and, unless the value is vertical, zero-point energy. A member may never have been made. The check that follows covers only the members that are marked as within it. On 24 measured vertical ionisation energies of transition metals' compounds (d⁰ and d¹⁰ halides and oxides, metallocenes and two carbonyls), ωB97M-V is off by a mean of 0.22 eV (2.3%), which passes the limit of 5% that was set beforehand, as do its trends."], "members": [{"member": "RuCl2", "ωB97M-V": 10.28, "PBE0-D3(BJ)": 9.93, "r²SCAN-D4": 9.69, "B2GP-PLYP-D3(BJ)": 9.98, "CCSD(T)": 9.99}, {"member": "RuCl2Br", "ωB97M-V": 9.7, "PBE0-D3(BJ)": 9.38, "r²SCAN-D4": 9.16, "B2GP-PLYP-D3(BJ)": 9.3, "CCSD(T)": 9.46}, {"member": "RuCl2Br2", "ωB97M-V": 9.55, "PBE0-D3(BJ)": 9.18, "r²SCAN-D4": 8.85, "B2GP-PLYP-D3(BJ)": 8.95, "CCSD(T)": 9.22}], "agreement": {"margin": 0.05, "all methods": {"on_each_member's_sign": {"agree": 3, "disagree": 0}, "on_each_pair's_order": {"agree": 3, "disagree": 0}}, "PBE0-D3(BJ) against ωB97M-V": {"on_each_member's_sign": {"agree": 3, "disagree": 0}, "on_each_pair's_order": {"agree": 3, "disagree": 0}, "mean_difference": -0.347, "mean_absolute_difference_as_percent_of_the_mean_size": 3.5, "mean_absolute_difference_in_changes_between_members_as_percent_of_their_mean_size": 6.8}, "r²SCAN-D4 against ωB97M-V": {"on_each_member's_sign": {"agree": 3, "disagree": 0}, "on_each_pair's_order": {"agree": 3, "disagree": 0}, "mean_difference": -0.61, "mean_absolute_difference_as_percent_of_the_mean_size": 6.2, "mean_absolute_difference_in_changes_between_members_as_percent_of_their_mean_size": 21.9}, "B2GP-PLYP-D3(BJ) against ωB97M-V": {"on_each_member's_sign": {"agree": 3, "disagree": 0}, "on_each_pair's_order": {"agree": 3, "disagree": 0}, "mean_difference": -0.433, "mean_absolute_difference_as_percent_of_the_mean_size": 4.4, "mean_absolute_difference_in_changes_between_members_as_percent_of_their_mean_size": 41.1}, "CCSD(T) against ωB97M-V": {"on_each_member's_sign": {"agree": 3, "disagree": 0}, "on_each_pair's_order": {"agree": 3, "disagree": 0}, "mean_difference": -0.287, "mean_absolute_difference_as_percent_of_the_mean_size": 2.9, "mean_absolute_difference_in_changes_between_members_as_percent_of_their_mean_size": 12.3}}}, {"quantity": "the adiabatic ionisation energy, in eV", "methods_and_checks": ["Single points in PySCF, in a triple-zeta basis with diffuse functions (quadruple zeta for CCSD(T)), on ωB97X-D3(BJ) structures, with a shared spin–orbit shift and, unless the value is vertical, zero-point energy. A member may never have been made. Each ion has the lowest form that any start reached. Other isomers weren't searched for, and may lie lower. The check that follows covers only the members that are marked as within it. On 23 measured adiabatic ionisation energies of transition metals' compounds (small oxides, carbonyls, Cp compounds and three monofluorides), ωB97M-V is off by a mean of 0.22 eV (2.9%), which passes the limit of 5% that was set beforehand, as do its trends."], "members": [{"member": "RuCl2", "ωB97M-V": 9.78, "PBE0-D3(BJ)": 9.65, "r²SCAN-D4": 9.43, "B2GP-PLYP-D3(BJ)": 9.64, "CCSD(T)": 9.78}, {"member": "RuCl2Br", "note": "The quintet of RuCl2Br⁺ lies too close to its triplet to be sure of its spin.", "ωB97M-V": 9.59, "PBE0-D3(BJ)": 9.35, "r²SCAN-D4": 9.11, "B2GP-PLYP-D3(BJ)": 9.13, "CCSD(T)": 9.37}, {"member": "RuCl2Br2", "ωB97M-V": 9.5, "PBE0-D3(BJ)": 9.14, "r²SCAN-D4": 8.88, "B2GP-PLYP-D3(BJ)": 8.95, "CCSD(T)": 9.25}], "agreement": {"margin": 0.05, "all methods": {"on_each_member's_sign": {"agree": 3, "disagree": 0}, "on_each_pair's_order": {"agree": 3, "disagree": 0}}, "PBE0-D3(BJ) against ωB97M-V": {"on_each_member's_sign": {"agree": 3, "disagree": 0}, "on_each_pair's_order": {"agree": 3, "disagree": 0}, "mean_difference": -0.243, "mean_absolute_difference_as_percent_of_the_mean_size": 2.5, "mean_absolute_difference_in_changes_between_members_as_percent_of_their_mean_size": 82.1}, "r²SCAN-D4 against ωB97M-V": {"on_each_member's_sign": {"agree": 3, "disagree": 0}, "on_each_pair's_order": {"agree": 3, "disagree": 0}, "mean_difference": -0.483, "mean_absolute_difference_as_percent_of_the_mean_size": 5.0, "mean_absolute_difference_in_changes_between_members_as_percent_of_their_mean_size": 96.4}, "B2GP-PLYP-D3(BJ) against ωB97M-V": {"on_each_member's_sign": {"agree": 3, "disagree": 0}, "on_each_pair's_order": {"agree": 3, "disagree": 0}, "mean_difference": -0.383, "mean_absolute_difference_as_percent_of_the_mean_size": 4.0, "mean_absolute_difference_in_changes_between_members_as_percent_of_their_mean_size": 146.4}, "CCSD(T) against ωB97M-V": {"on_each_member's_sign": {"agree": 3, "disagree": 0}, "on_each_pair's_order": {"agree": 3, "disagree": 0}, "mean_difference": -0.157, "mean_absolute_difference_as_percent_of_the_mean_size": 1.6, "mean_absolute_difference_in_changes_between_members_as_percent_of_their_mean_size": 89.3}}}, {"quantity": "the adiabatic electron affinity, in eV", "methods_and_checks": ["Single points in PySCF, in a triple-zeta basis with diffuse functions (quadruple zeta for CCSD(T)), on ωB97X-D3(BJ) structures, with a shared spin–orbit shift and, unless the value is vertical, zero-point energy. A member may never have been made. Each ion has the lowest form that any start reached. Other isomers weren't searched for, and may lie lower. The check that follows covers only the members that are marked as within it. On 36 measured adiabatic electron affinities of transition metals' compounds (mostly oxides and carbonyls, with only two halides), ωB97M-V is off by a mean of 0.20 eV (9.8%), which passes the limit of 12% that was set beforehand, as do its trends."], "members": [{"member": "RuCl2", "ωB97M-V": 2.74, "PBE0-D3(BJ)": 2.48, "r²SCAN-D4": 2.47, "B2GP-PLYP-D3(BJ)": 2.67, "CCSD(T)": 2.65}, {"member": "RuCl2Br", "ωB97M-V": 3.85, "PBE0-D3(BJ)": 3.57, "r²SCAN-D4": 3.37, "B2GP-PLYP-D3(BJ)": 3.62, "CCSD(T)": 3.79}, {"member": "RuCl2Br2", "ωB97M-V": 4.15, "PBE0-D3(BJ)": 3.99, "r²SCAN-D4": 3.86, "B2GP-PLYP-D3(BJ)": 3.71, "CCSD(T)": 4.09}], "agreement": {"margin": 0.05, "all methods": {"on_each_member's_sign": {"agree": 3, "disagree": 0}, "on_each_pair's_order": {"agree": 3, "disagree": 0}}, "PBE0-D3(BJ) against ωB97M-V": {"on_each_member's_sign": {"agree": 3, "disagree": 0}, "on_each_pair's_order": {"agree": 3, "disagree": 0}, "mean_difference": -0.233, "mean_absolute_difference_as_percent_of_the_mean_size": 6.5, "mean_absolute_difference_in_changes_between_members_as_percent_of_their_mean_size": 8.5}, "r²SCAN-D4 against ωB97M-V": {"on_each_member's_sign": {"agree": 3, "disagree": 0}, "on_each_pair's_order": {"agree": 3, "disagree": 0}, "mean_difference": -0.347, "mean_absolute_difference_as_percent_of_the_mean_size": 9.7, "mean_absolute_difference_in_changes_between_members_as_percent_of_their_mean_size": 14.9}, "B2GP-PLYP-D3(BJ) against ωB97M-V": {"on_each_member's_sign": {"agree": 3, "disagree": 0}, "on_each_pair's_order": {"agree": 3, "disagree": 0}, "mean_difference": -0.247, "mean_absolute_difference_as_percent_of_the_mean_size": 6.9, "mean_absolute_difference_in_changes_between_members_as_percent_of_their_mean_size": 26.2}, "CCSD(T) against ωB97M-V": {"on_each_member's_sign": {"agree": 3, "disagree": 0}, "on_each_pair's_order": {"agree": 3, "disagree": 0}, "mean_difference": -0.07, "mean_absolute_difference_as_percent_of_the_mean_size": 2.0, "mean_absolute_difference_in_changes_between_members_as_percent_of_their_mean_size": 2.1}}}, {"quantity": "the peak of the total cross section for ionisation by electrons, in Å²", "methods_and_checks": ["The binary-encounter-Bethe (BEB) model, on PySCF's Hartree–Fock orbitals with its threshold moved to DFT's ionisation energy, or on G₀W₀'s levels from ωB97X-D3(BJ). Both have core potentials beyond Ne. On 1 measured peak cross section of a transition metal's compound, BEB on Hartree–Fock's levels is off by 0.30 Å² (2.0%), but that is too few to judge."], "members": [{"member": "RuCl2", "BEB on Hartree–Fock's levels": 10.7, "BEB on G₀W₀'s levels": 12.4}, {"member": "RuCl2Br", "BEB on Hartree–Fock's levels": 13.7, "BEB on G₀W₀'s levels": 16.3}, {"member": "RuCl2Br2", "BEB on Hartree–Fock's levels": 17.3, "BEB on G₀W₀'s levels": 20.6}], "agreement": {"BEB on G₀W₀'s levels against BEB on Hartree–Fock's levels": {"on_each_member's_sign": {"agree": 3, "disagree": 0}, "on_each_pair's_order": {"agree": 3, "disagree": 0}, "mean_difference": 2.53, "mean_absolute_difference_as_percent_of_the_mean_size": 18.2, "mean_absolute_difference_in_changes_between_members_as_percent_of_their_mean_size": 24.2}}}, {"quantity": "the mean static electronic polarisability, in Å³", "methods_and_checks": ["ωB97M-V without its VV10 term, in PySCF, with all electrons in x2c-TZVPPall and diffuse functions. The polarisability is the electronic part alone, from the dipole in small static fields. The check that follows covers only the members that are marked as within it. On 16 measured polarisabilities (of hydrides, halides, three metallocenes and OsO4), ωB97M-V is off by a mean of 0.31 Å³ (3.6%), which passes the limit of 6% that was set beforehand, as do its trends."], "members": [{"member": "RuCl2", "ωB97M-V": 9.79}, {"member": "RuCl2Br", "ωB97M-V": 14.0}, {"member": "RuCl2Br2", "ωB97M-V": 18.0}]}]}